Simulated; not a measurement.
{"formula": "BiSbSe3", "space_group": "Pnma", "property": "lattice thermal conductivity", "of": {"temperature_K": 600}, "method": {"name": "the phonons' Boltzmann equation with three-phonon, four-phonon and isotope scattering, and wave-like tunnelling between branches, on forces from r²SCAN+rVV10", "program": "The DFT code, phono3py 4.13 and FourPhonon 1.3, with our own scripts for the force constants", "known_error": "In our tests near 300 K, some in PBEsol, crystals that were too anharmonic for this method or had imaginary modes came out at 0.3 to 4 times the measured value."}, "notes": ["Bi and Sb are ordered here on sites with like surroundings, over which a real sample may mix them at random. The conductivity is the ordered model's. Scattering by disorder is left out, so the disordered alloy's may be several times lower, above all where it mixes unlike masses.", "An element's sites are numbered in the order in which the structure lists them.", "Wavevectors q are in the reciprocal axes of the conventional cell.", "The vibrations are calculated without spin–orbit coupling, which can shift them with such heavy atoms.", "The remaining notes are on the crystal's structure and ground state.", "The ground state's band edges weren't searched for again with spin–orbit coupling, so its gap with that may be too wide. The ground state's two gaps alone don't show whether spin–orbit coupling has inverted the bands.", "Without spin–orbit coupling, the gap in r²SCAN+rVV10 of a compound of Pb, Bi or Po can be far wider than the real one, as it is in PbTe and Bi₂Te₃.", "With spin–orbit coupling a gap in r²SCAN+rVV10 is usually too narrow, unless the bands are inverted, so it needn't be nearer the real one than the gap without."], "caution": "Some of these results are doubtful; see the notes after them.", "values": {"conductivity_W_per_m_K": null}, "structure": {"cell": {"a": 10.868, "b": 4.076, "c": 13.413}, "sites": [["Bi", "4c", 0.163, 0.25, 0.0378], ["Sb", "4c", 0.0363, 0.25, 0.6367], ["Se", "4c", 0.1457, 0.25, 0.4605], ["Se", "4c", 0.3183, 0.25, 0.2102], ["Se", "4c", 0.4741, 0.25, 0.6293]], "relaxed_in": "r²SCAN+rVV10", "starting_structure": "a calculated one from the Alexandria database"}, "ground_state": {"method": "r²SCAN+rVV10", "program": "dft", "energy_above_hull_meV_per_atom": 13, "magnetic_order": "none"}, "notes_on_the_results": {"notes": ["The conductivity isn't settled, since at 600 K the calculated widths of its phonons are on average 9.4% of their frequencies, and we trust this perturbation theory only up to 8%. The fitted force constants give no imaginary phonon.", "The solution itself came to 0.64 W/(m K), as a mean over directions. That and the figures below may be far off, and count as no values. In our tests, crystals that were too anharmonic mostly came out at 0.4 to 0.9 times their measured conductivities, but CuI at 4 times. The force constants were fitted to the forces in 70 randomly displaced supercells, with Born charges found by perturbation theory with r²SCAN.", "By direction, the solution came to 0.49 W/(m K) along a, 1.15 along b and 0.28 along c.", "The heat capacity is 1.38 MJ/(m³ K). In displacements as large as classical thermal motion's, the cubic forces are 29% of the harmonic ones. The strongest bonds set that figure, which says little of a loosely held atom. Over all the modes, most of which carry little heat, the phonons' widths are on average 9.4% of their frequencies. Four-phonon collisions make 13% of the scattering of those that carry the heat.", "Half of the heat is carried by phonons below 24 cm⁻¹, and nine tenths below 86, in a spectrum that reaches 206. Half is carried by free paths of over 9.5 nm, in modes that hold 1.5% of the heat capacity. Half is carried by phonons that are faster than 1.4 km/s, and half by those that live longer than 6.0 ps. These medians follow whichever modes still carry the heat, so more scattering can raise them. Those figures are of the mean over directions. In the worst one, half of the heat is carried by modes that hold 0.31% of the heat capacity, and the carriers' velocities have a median component that way of 0.77 km/s, and their lifetimes a median of 8.1 ps. In the best, those are 1.1%, 1.3 km/s and 5.7 ps.", "By frequency, in steps of 20 cm⁻¹ from zero, the shares of the heat are 35, 40, 9, 5, 3 and 4%, with 4% above 120. By branch, counted from the lowest at each wavevector, the first 6 carry 19, 20, 10, 11, 10 and 4%, and the other 54 together 26%.", "These are the 8 modes with the largest shares of the heat on this mesh of 325 wavevectors, each with its number of equivalent wavevectors, its frequency, speed and lifetime, and their joint share: branch 4 at q = (0, 1/13, 0), ×2, 21 cm⁻¹, 3.2 km/s, 17 ps, 3.7%; branch 5 at q = (0, 1/13, 1/5), ×4, 22 cm⁻¹, 2.9 km/s, 11 ps, 3.0%; branch 2 at q = (0, 1/13, 0), ×2, 11 cm⁻¹, 1.9 km/s, 30 ps, 2.5%; branch 2 at q = (0, 1/13, 1/5), ×4, 12 cm⁻¹, 1.8 km/s, 23 ps, 2.4%; branch 2 at q = (1/5, 0, 0), ×2, 10 cm⁻¹, 1.6 km/s, 33 ps, 1.9%; branch 2 at q = (1/5, 1/13, 0), ×4, 12 cm⁻¹, 1.4 km/s, 28 ps, 1.8%; branch 1 at q = (1/5, 1/13, 1/5), ×8, 10 cm⁻¹, 1.4 km/s, 15 ps, 1.6%; branch 2 at q = (1/5, 2/13, 1/5), ×8, 23 cm⁻¹, 1.9 km/s, 7.9 ps, 1.4%. The modes nearest Γ also stand for the longer waves that the mesh misses, so their shares, and those of the lowest frequencies, depend on the mesh.", "It would be 11% higher without four-phonon scattering, the same with one isotope of each element, and 2% lower by relaxation times, which treat every collision as resisting the flow. Tunnelling between modes gives 34% of it, or 0.22 W/(m K), which is left out of the shares of the heat above. Our own correction for the longest sound waves, which phono3py's mesh samples poorly, gives 7% of the conductivity. In grains of 100 nm, whose walls scatter every phonon, it is 0.58 W/(m K), or 91% as much. Of the heat in those grains, tunnelling aside, half is carried below 25 cm⁻¹ and nine tenths below 95, and the lowest three branches carry 46%. With the bulk crystal's tunnelling, the conductivity within such a grain is 0.46 W/(m K) along a, 1.03 along b and 0.26 along c. Tunnelling isn't calculated again for the mean values without four-phonon scattering, with one isotope of each element and in grains, but is held at 0.22 W/(m K).", "By the fitted force constants, the lowest optical mode at Γ is 17 cm⁻¹, moving the atoms mostly along b, with 43% of its kinetic energy on Bi, 36% on Se (12% on Se3 and 12% on Se2) and 21% on Sb; and the lowest mode of the waves that double the cell, at q = (0, 0, 1/2), is 11 cm⁻¹, moving the atoms mostly along b, with 39% of its kinetic energy on Bi, 39% on Se (13% on Se2 and 13% on Se3) and 22% on Sb. Under 40 cm⁻¹ the fit can be off by tens of cm⁻¹, and can hide a weak instability.", "At 600 K its phonons are strongly damped. Heat then also shifts their frequencies, which is left out, and can change the value by a third or more.", "A separate calculation of its harmonic spectrum, by frozen waves, found no imaginary mode at its own wavevectors.", "The remaining notes are on the crystal's structure and ground state.", "Another structure of this formula, one from the Materials Project in space group Pnma too but with its atoms arranged differently, lies 8 meV per atom below the crystal."]}, "run_times": {"this_property": ["Drawing of randomly displaced supercells: 2 s on 4 vCPUs (AMD EPYC).", "r²SCAN+rVV10 single point, 74 runs: from 15 s (60 atoms, 4 k-points) to 1.7 min (100 atoms, 12 k-points) on 16 vCPUs, summing to 46 min.", "r²SCAN DFPT permittivity and Born charges with their ground state (20 atoms, 48 k-points, 144-point k-mesh for the density and further k-points of its own for the field's response): 6.6 min on 16 vCPUs (AMD EPYC).", "phono3py and FourPhonon, phonon Boltzmann transport with three-phonon scattering and randomly sampled four-phonon processes, after a fit of force constants to given forces (20 atoms, 325 three-phonon q-points): 6.8 min on 16 vCPUs (AMD EPYC).", "Together these used 16 vCPU-hours."]}}